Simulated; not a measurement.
{"formula": "CaW2O6", "space_group": "C2/m", "property": "dielectric response", "method": {"name": "r²SCAN+U (U = 3 eV on W) finite displacements for the vibrations and the Born charges, by forces and Berry phases, and HSE06 perturbation theory for the electronic permittivity, at 0 K, in its magnetic order", "program": "dft", "known_error": "In our tests of this method on magnetic insulators in which HSE06 gave a value, most of them with a U, the electronic permittivity was typically 5% from the measured one (12 crystals, whose mean errors reached 10%), and the static one typically 7% (15, many measured at room temperature, whose mean errors reached 21%), but no tested crystal had a moment on a 4d or 5d metal."}, "notes": ["Perturbation theory here doesn't take r²SCAN with spin, so the electronic permittivity is HSE06's, on the same structure.", "The indices and the reflectance, at normal incidence, hold well below the gap and above the vibrations, and the polarisability is by Clausius and Mossotti's relation. A single permittivity is a mean over directions, and the single index and the reflectance follow from the mean electronic permittivity. The principal indices are listed lowest first, and the birefringence is their spread.", "Tensors have x along a and y in the plane of a and b, and a Born tensor is that of the atom at its site's listed position, with a row for each direction of the field. An element's sites are numbered in the structure's order.", "The listed frequencies are harmonic, at Γ and transverse, with each degenerate set given once. Stability away from Γ wasn't calculated.", "The values leave out spin–orbit coupling.", "The remaining notes are on the crystal's structure and ground state.", "The gap in r²SCAN+U may be too narrow, but a U on Mo or W can also open a gap in a crystal that is really a metal.", "The magnetic orders were compared without spin–orbit coupling, which is strong on W, and can change which is lowest.", "r²SCAN+U can choose the wrong magnetic order, or give one to a crystal that really has none.", "A U can give moments to a compound with one d electron that really has none, as it does the metal SrVO₃, and VO₂, whose ions really pair.", "With a U, an order of the d orbitals can distort a crystal far more than it really does."], "caution": "The crystal's structure or ground state is in some doubt; see the notes after the results.", "values": {"static_permittivity": 15.1, "electronic_permittivity": 4.59, "ionic_permittivity": 10.5, "refractive_index": 2.14, "principal_refractive_indices": [1.752, 2.267, 2.36], "birefringence": 0.608, "reflectance_below_the_gap": 0.132, "electronic_polarisability_Å3_per_formula_unit": 15.5, "static_permittivity_tensor": [[19.2, 0, 2.69], [0, 17.1, 0], [2.69, 0, 9.09]], "electronic_permittivity_tensor": [[5.52, 0, 0.34], [0, 5.14, 0], [0.34, 0, 3.12]], "born_charges_e": [{"site": "Ca", "mean": 2.78, "tensor": [[2.8, 0, 0.25], [0, 2.39, 0], [-0.02, 0, 3.15]]}, {"site": "W", "mean": 5.54, "tensor": [[6.72, 0, 1.24], [0, 6.65, 0], [0.69, 0, 3.24]]}, {"site": "O1", "mean": -2.35, "tensor": [[-1.63, 0, 0.63], [0, -3.86, 0], [0.55, 0, -1.55]]}, {"site": "O2", "mean": -2.29, "tensor": [[-3.25, 0.8, -1.0], [0.82, -1.99, -0.29], [-0.61, -0.44, -1.63]]}], "infrared_active_frequencies_cm-1": [166, 178, 201, 248, 268, 297, 383, 430, 528, 542, 594, 764], "permittivity_that_each_adds": [2.11, 0.35, 0.64, 0.3, 1.41, 1.6, 1.66, 0.46, 1.13, 0.37, 0.5, 0.0], "other_optical_frequencies_cm-1": [85, 210, 212, 251, 277, 330, 463, 515, 543, 639, 654, 738], "highest_polar_longitudinal_frequency_cm-1": 774}, "structure": {"cell": {"a": 5.1, "b": 9.525, "c": 4.907, "beta": 91.25}, "sites": [["Ca", "2a", 0, 0, 0], ["W", "4h", 0, 0.3407, 0.5], ["O", "4i", 0.3701, 0, 0.7177], ["O", "8j", 0.1894, 0.182, 0.2867]], "relaxed_in": "r²SCAN+U (U = 3 eV on W)", "starting_structure": "a calculated one from the Alexandria database"}, "ground_state": {"method": "r²SCAN+U", "program": "dft", "energy_above_hull_meV_per_atom": 84, "magnetic_order": "ferromagnetic", "kind_of_order_is_decided_in_this_method": false}, "notes_on_the_results": {"notes": ["Of the 10.5 that the ions add to the mean permittivity, 2.11 comes from the vibration at 166 cm⁻¹ (kinetic energy 63% Ca and 36% O), 1.66 from that at 383 cm⁻¹ (93% O) and 1.60 from that at 297 cm⁻¹ (88% O and 12% W). The polar vibrations' mean frequency, weighted by what each adds and taken over inverse squares, is 251 cm⁻¹.", "The lowest optical vibration's kinetic energy is 97% W, and the highest one's 100% O.", "The structure's symmetry forbids piezoelectricity.", "For comparison, the crystal was relaxed again and calculated wholly in PBEsol, with a U of 6.2 eV on W. Its volume there is 0.4% smaller. Its gap on the k-mesh is then 2.33 eV. That gives a mean electronic permittivity of 4.44 and a static one of 14.9, with the lowest vibration at 91 cm⁻¹. That relaxation, and any run in PBEsol with phonons or Berry phases, count in this record's times, but not in its values.", "The remaining notes are on the crystal's structure and ground state.", "The crystal's relaxation began in space group P-31m with 9 atoms in the primitive cell, and didn't keep that symmetry.", "The magnetic order is undecided, since an order that lay near or below parallel spins in rougher runs has no final run on this structure.", "A U works against bonds between atoms of Mo or W, and favours moments in their place. In this crystal, atoms of Mo or W have moments, and their polyhedra share edges or faces. Not all such neighbours really bond. But if these do, their moments, their couplings and the gap may be false, and a form with shorter bonds may be more stable. An oxide may also seem much more stable than it is: of 36 with such moments, the U lowered the energy above the hull in 28, and by over 100 meV per atom in 11."]}, "run_times": {"this_property": ["r²SCAN+U finite-difference Γ-point phonons with their ground state (9 atoms, 128 k-points, spin-polarised): 75 s on 16 vCPUs (AMD EPYC).", "r²SCAN+U single point with Berry-phase polarisation, 4 runs (9 atoms, 6×6×6 k-mesh, spin-polarised): 19 to 27 s each on 4 vCPUs (AMD EPYC), summing to 98 s.", "r²SCAN+U single point with Berry-phase polarisation, 12 runs (9 atoms, 6×6×6 k-mesh, spin-polarised): 12 to 18 s each on 16 vCPUs (AMD EPYC), summing to 3.0 min.", "HSE06 single point (9 atoms, 36 k-points, spin-polarised): 53 s on 16 vCPUs (AMD EPYC).", "HSE06 DFPT permittivity and Born charges with their ground state (9 atoms, 36 k-points, further k-points of its own for the field's response, spin-polarised): 4.5 min on 16 vCPUs (AMD EPYC).", "PBEsol+U single point, 5 runs (spin-polarised): from 8 s (18 atoms, 24 k-points, light settings) to 20 s (9 atoms, 320 k-points) on 4 vCPUs (AMD EPYC), summing to 63 s.", "PBEsol+U single point (18 atoms, 180 k-points, spin-polarised): 16 s on 16 vCPUs (AMD EPYC).", "PBEsol+U search for the lowest filling of the orbitals, 2 runs (18 atoms, 12 k-points, spin-polarised, light settings): 7 to 54 s each on 4 vCPUs (AMD EPYC).", "PBEsol+U relaxation (18 atoms, 48 k-points, spin-polarised, 8 steps): 17 s on 16 vCPUs (AMD EPYC).", "PBEsol+U single point with band energies (9 atoms, 320 k-points, bands at 148 k-points, spin-polarised): 12 s on 16 vCPUs (AMD EPYC).", "PBEsol+U single point with band energies, 2 runs (9 atoms, 320 k-points, spin-polarised): 17 s (bands at 15 k-points) and 25 s (bands at 47 k-points) on 4 vCPUs (AMD EPYC).", "PBEsol+U DFPT Γ-point phonons, permittivity and Born charges with their ground state (9 atoms, 128 k-points, further k-points of its own for the field's response, spin-polarised): 49 s on 16 vCPUs (AMD EPYC).", "Together these used 3.3 vCPU-hours."]}}